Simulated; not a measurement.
{"formula": "C8H9BCuF6N4", "space_group": "P4/nbm", "property": "electric field gradients and quadrupole couplings", "method": {"name": "r²SCAN+rVV10", "program": "dft", "known_error": "In our tests on 74 crystals, none a known magnet or with a U, 83 quadrupole couplings lay typically 10% from the measured ones, but small ones can be far off, and in four salts with nearly degenerate d orbitals Fe's Mössbauer splittings were mostly 1.6 to 3 times too large."}, "notes": ["The gradients are for atoms at rest. Vzz is the tensor's principal value of largest size. A coupling is the size of eQVzz/h, for the isotope's tabulated quadrupole moment Q (Stone, IAEA, INDC(NDS)-0833, 2021). A site's number counts its element's sites in the structure's order.", "The gradients are those of the magnetic state, whose order, uneven filling of the orbitals or slight distortion can give a site a gradient or an asymmetry that the structure's symmetry forbids. Where it makes a site's atoms differ, the largest is given. An NQR line leaves out the hyperfine field of that order, which would split it.", "Our tests had no ²H, and no ¹⁴N in a molecule. Where water or a CH₃, NH₃ or NH₄ group turns, a measured coupling is an average, and can be far smaller.", "The remaining notes are on the crystal's structure and ground state.", "Without a U, the gap in r²SCAN+rVV10 of a compound with moments on an open d shell can be several times too narrow.", "r²SCAN+rVV10 can choose the wrong magnetic order, or give one to a crystal that really has none."], "caution": "Some of these results are doubtful; see the notes after them.", "structure": {"origin_choice": 2, "cell": {"a": 9.549, "c": 6.597}, "sites": [["Cu", "2a", 0.25, 0.25, 0], ["B", "2d", 0.75, 0.25, 0.5], ["C", "16n", 0.0087, 0.0938, 0.1512], ["N", "8i", 0.1013, 0.1013, 0], ["H", "2b", 0.25, 0.25, 0.5], ["H", "16n", 0.0167, 0.1698, 0.2723], ["F", "4g", 0.25, 0.25, 0.3298], ["F", "8m", 0.1646, 0.8354, 0.3781]], "relaxed_in": "r²SCAN+rVV10", "starting_structure": "a measured one from the Crystallography Open Database"}, "values": {"sites": {"Cu": {"Vzz_1e21_V_per_m2": -15.7, "asymmetry": 0.0, "Vzz_axis": "along c (towards a neighbouring F)", "isotope": "63Cu", "quadrupole_coupling_size_MHz": 83.6, "highest_NQR_line_MHz": 41.8}, "B": {"Vzz_1e21_V_per_m2": 0.022, "asymmetry": 0.0, "isotope": "11B", "quadrupole_coupling_size_MHz": 0.021, "highest_NQR_line_MHz": 0.011}, "C": {"Vzz_1e21_V_per_m2": 3.26, "asymmetry": 0.93}, "N": {"Vzz_1e21_V_per_m2": -6.87, "asymmetry": 0.43, "isotope": "14N", "quadrupole_coupling_size_MHz": 3.4, "highest_NQR_line_MHz": 2.92}, "H1": {"Vzz_1e21_V_per_m2": 1.09, "asymmetry": 0.0, "isotope": "2H", "quadrupole_coupling_size_MHz": 0.076, "highest_NQR_line_MHz": 0.057}, "H2": {"Vzz_1e21_V_per_m2": 2.75, "asymmetry": 0.08, "isotope": "2H", "quadrupole_coupling_size_MHz": 0.19, "highest_NQR_line_MHz": 0.146}, "F1": {"Vzz_1e21_V_per_m2": 12.5, "asymmetry": 0.0}, "F2": {"Vzz_1e21_V_per_m2": 14.2, "asymmetry": 0.0}}}, "ground_state": {"method": "r²SCAN+rVV10", "program": "dft", "energy_above_hull_meV_per_atom": 228, "magnetic_order": "antiferromagnetic"}, "notes_on_the_results": {"notes": ["By Löwdin's projections, Cu's d orbitals hold 9.31 electrons, and dxy + dx²−y² − (dxz + dyz)/2 − dz² is −0.60, with z along the axis of Vzz. These counts move charge from anions to cations, so they compare only between sites with like neighbours, and to about 0.03 electron. A positive imbalance makes Vzz more positive, but uneven p orbitals, which aren't counted, often outweigh it.", "Where the asymmetry is near 1, Vzz's sign and axis say little."]}, "run_times": {"this_property": ["r²SCAN+rVV10 single point with electric field gradients (58 atoms, 72 k-points, spin-polarised): 94 s on 16 vCPUs (AMD EPYC).", "r²SCAN+rVV10 single point (58 atoms, 72 k-points, spin-polarised): 1.8 min on 16 vCPUs (AMD EPYC).", "Together these used 54 vCPU-minutes."]}}